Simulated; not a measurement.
{"formula": "Na2In2SiS6", "space_group": "Cc", "property": "refractive index and optical absorption", "method": {"name": "r²SCAN by independent particles, moved to HSE06's gap, without excitons, local fields, phonons or spin–orbit coupling", "program": "dft", "known_error": "In our tests on 54 crystals with direct gaps over 1.2 eV, it missed the refractive index measured below the gap by 3% on average, while Abbe numbers were about a quarter too high, and absorption near the edge was often only half the measured."}, "notes": ["The onsets share the error of HSE06's gap. In our tests on 150 semiconductors to which it gave 1 to 4 eV, HSE06 missed the measured gap by 0.3 eV on average, and was up to about 1 eV too narrow in ionic ones.", "The remaining notes are on the crystal's structure and ground state.", "The gap in r²SCAN is typically 20 to 30% too narrow, by our tests."], "structure": {"cell": {"a": 12.023, "b": 7.901, "c": 12.318, "beta": 108.26}, "sites": [["Na", "4a", 0, 0.0718, 0], ["Na", "4a", 0.2199, 0.2915, 0.6811], ["In", "4a", 0.0433, 0.4116, 0.3175], ["In", "4a", 0.3606, 0.0524, 0.0157], ["Si", "4a", 0.2978, 0.2176, 0.2592], ["S", "4a", 0.0235, 0.279, 0.4901], ["S", "4a", 0.2235, 0.0071, 0.3188], ["S", "4a", 0.2243, 0.2354, 0.079], ["S", "4a", 0.256, 0.4432, 0.3359], ["S", "4a", 0.421, 0.2045, 0.6333], ["S", "4a", 0.4841, 0.2181, 0.3083]], "relaxed_in": "r²SCAN", "starting_structure": "a measured one from the Crystallography Open Database"}, "values": {"refractive_index_at_long_wavelengths": 2.09, "electronic_permittivity": 4.37, "refractive_index_at_589_nm": 2.17, "refractive_index_at_589_nm_by_polarisation": {"along b": 2.14, "perpendicular to the bc plane": 2.18, "along c": 2.2}, "birefringence_at_long_wavelengths": 0.051, "birefringence_at_589_nm": 0.063, "abbe_number": 18, "onset_of_direct_absorption_at_1_per_μm_eV": 3.64, "onset_above_band_gap_eV": 0.18, "onset_of_direct_absorption_at_10_per_μm_eV": 4.27, "direct_absorption_at_589_nm_per_μm": 0, "efficiency_of_an_ideal_solar_cell_0.5_μm_thick_by_direct_absorption_percent": 0.8}, "ground_state": {"method": "r²SCAN", "program": "dft", "energy_above_hull_meV_per_atom": 0, "magnetic_order": "none"}, "notes_on_the_results": {"notes": ["Every transition is moved up by 0.61 eV, which makes the least direct gap 3.46 eV, as in HSE06. That is also its band gap.", "The transition across r²SCAN's least direct gap, at Γ, is weak: its Kane energy 2|p|²/m is 0.22 eV, as a mean over polarisations. The first transition at that point whose mean Kane energy is 1 eV or more lies 0.07 eV higher.", "Some polarisation reaches 1 per μm at 3.55 eV, and at 3.73 eV all of them do, a spread of 0.18 eV. The first polarisation lies at 20° from a and the last along b, 90° apart.", "Up to 10 eV, the mean ε₂, smoothed, has a peak of 6.9 at 7.2 eV."]}, "run_times": {"this_property": ["HSE06 single point with band energies (22 atoms, 24 k-points, bands at 2 k-points): 34 s on 32 vCPUs (AMD EPYC).", "r²SCAN single point with independent-particle optics, 2 runs (22 atoms, 36 k-points): 42 s (1 k-point for the optics, 45 empty bands) and 11 min (101 empty bands) on 4 vCPUs (AMD EPYC).", "Together these used 65 vCPU-minutes."]}}